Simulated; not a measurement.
{"formula": "Ce4MoO10", "space_group": "R-3m", "property": "refractive index and optical absorption", "method": {"name": "r²SCAN+U by independent particles, moved to HSE06's gap, without excitons, local fields, phonons or spin–orbit coupling", "program": "dft", "known_error": "We have no test on magnets, and in our tests on 54 other crystals with direct gaps over 1.2 eV, it missed the refractive index measured below the gap by 3% on average."}, "notes": ["In a magnet one shift for all transitions is crude, and those within an ion's own shell, which colour many such crystals, are missing. r²SCAN+U misplaces the f levels of Ce, so the transitions from or to them are unreliable.", "The onsets share the error of HSE06's gap. In our one test on a magnet of a 4d or 5d metal HSE06's gap was about 2 eV wider than the measured one, and in 44 magnetic insulators of 3d metals it missed by 0.7 eV on average.", "Coordinates of k are in the reciprocal axes of the conventional cell.", "The remaining notes are on the crystal's structure and ground state.", "The gap in r²SCAN+U may be too narrow, but a U on Mo or W can also open a gap in a crystal that is really a metal.", "r²SCAN+U can choose the wrong magnetic order, or give one to a crystal that really has none."], "caution": "Some of these results are doubtful; see the notes after them.", "structure": {"cell": {"a": 3.775, "c": 46.394}, "sites": [["Ce", "6c", 0, 0, 0.2013], ["Ce", "6c", 0, 0, 0.3961], ["Mo", "3a", 0, 0, 0], ["O", "6c", 0, 0, 0.0449], ["O", "6c", 0, 0, 0.1495], ["O", "6c", 0, 0, 0.2532], ["O", "6c", 0, 0, 0.3455], ["O", "6c", 0, 0, 0.448]], "relaxed_in": "r²SCAN+U (U = 1 eV on Ce and 2.7 eV on Mo)", "starting_structure": "a calculated one from the Alexandria database"}, "values": {"refractive_index_at_long_wavelengths": 2.55, "electronic_permittivity": 6.52, "refractive_index_at_589_nm": 2.76, "refractive_index_at_589_nm_by_polarisation": {"across c": 2.75, "along c": 2.79}, "birefringence_at_long_wavelengths": 0.022, "birefringence_at_589_nm": 0.032, "abbe_number": null, "onset_of_direct_absorption_at_1_per_μm_eV": 1.68, "onset_above_band_gap_eV": 0.12, "onset_of_direct_absorption_at_10_per_μm_eV": 3.2, "direct_absorption_at_589_nm_per_μm": 2.3, "efficiency_of_an_ideal_solar_cell_0.5_μm_thick_by_direct_absorption_percent": 26.1}, "ground_state": {"method": "r²SCAN+U", "program": "dft", "energy_above_hull_meV_per_atom": 47, "magnetic_order": "ferromagnetic", "kind_of_order_is_decided_in_this_method": false}, "notes_on_the_results": {"notes": ["Every transition is moved up by 0.52 eV, which makes the least direct gap 1.56 eV, as in HSE06. That is also its band gap.", "The transition across r²SCAN+U's least direct gap, at the zone-boundary point k = (0.5, 0, 0.5), is forbidden or nearly so: its Kane energy 2|p|²/m is under 0.01 eV. The first transition at that point whose mean Kane energy is 1 eV or more lies 1.82 eV higher.", "The polarisations' onsets lie close together: their spread, from where one reaches 1 per μm to where all do, is 0.07 eV.", "Up to 9 eV, the mean ε₂, smoothed by 0.1 eV, has peaks of 0.84 at 1.9 eV, 8.8 at 3.6 eV and 5.3 at 5.1 eV.", "Light of 589 nm lies above the direct gap, so the index there is the real part of a complex one, which we haven't tested and which can change fast with the wavelength. The mean index rises by 0.0753 from 656 to 486 nm, for an Abbe number of 23.5, which doesn't count, since the crystal absorbs at or near those wavelengths.", "Sunlight (AM1.5G) offers 26.9 mA/cm² above the band gap of 1.56 eV, of which a film 500 nm thick on a mirror, with no reflection at its front, absorbs 22.5. With only the radiative loss of a perfect absorber with that gap, a film's efficiency would be 26.1%.", "HSE06 can hold up moments and open a false gap in a compound of a 4d or 5d metal that is really a metal, as many ruthenates and molybdates are.", "The remaining notes are on the crystal's structure and ground state.", "The magnetic order is undecided, since the lowest states are too close to rank with confidence.", "A U works against bonds between atoms of Mo or W, and favours moments in their place. In this crystal, atoms of Mo or W have moments, and their polyhedra share edges or faces. Not all such neighbours really bond. But if these do, their moments, their couplings and the gap may be false, and a form with shorter bonds may be more stable. An oxide may also seem much more stable than it is: of 36 with such moments, the U lowered the energy above the hull in 28, and by over 100 meV per atom in 11."]}, "run_times": {"this_property": ["HSE06 single point with band energies (15 atoms, 49 k-points, bands at 3 k-points, spin-polarised): 77 s on 16 vCPUs (AMD EPYC).", "r²SCAN+U single point with independent-particle optics, 2 runs (15 atoms, 200 k-points, spin-polarised): 73 s (1 k-point for the optics, 73 empty bands) and 37 min (96 empty bands, k·p interpolation between the k-points) on 4 vCPUs.", "Together these used 2.9 vCPU-hours."]}}